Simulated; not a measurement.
{"formula": "Ta2Ni3Se8", "space_group": "Pbam", "property": "dielectric response", "method": {"name": "r²SCAN perturbation theory, at 0 K", "program": "dft", "known_error": "In our tests against measurements, in r²SCAN, electronic permittivities over 5, in transition metals' compounds, were typically 16% too high (12 crystals), and static ones under 20 in those compounds were 13% off (10, mostly measured at room temperature)."}, "notes": ["In our tests on crystals that have gaps under 1.5 eV and no Pb or Bi, the electronic permittivity was up to 40% off.", "The indices and the reflectance, at normal incidence, hold well below the gap and above the vibrations, and the polarisability is by Clausius and Mossotti's relation. A single permittivity is a mean over directions, and the single index and the reflectance follow from the mean electronic permittivity. The principal indices are listed lowest first, and the birefringence is their spread.", "Tensors have x along a and y in the plane of a and b, and a Born tensor is that of the atom at its site's listed position, with a row for each direction of the field. An element's sites are numbered in the structure's order.", "The listed frequencies are harmonic, at Γ and transverse, with each degenerate set given once. Stability away from Γ wasn't calculated.", "The values leave out spin–orbit coupling."], "caution": "Some of these results are doubtful; see the notes after them.", "values": {"static_permittivity": 16.3, "electronic_permittivity": 14.5, "ionic_permittivity": 1.78, "refractive_index": 3.81, "principal_refractive_indices": [3.603, 3.684, 4.13], "birefringence": 0.527, "reflectance_below_the_gap": 0.342, "electronic_polarisability_Å3_per_formula_unit": 54.9, "static_permittivity_tensor": [[14.4, 0, 0], [0, 14.7, 0], [0, 0, 19.9]], "electronic_permittivity_tensor": [[13.0, 0, 0], [0, 13.6, 0], [0, 0, 17.1]], "born_charges_e": [{"site": "Ni1", "mean": -1.27, "tensor": [[-1.89, 0.29, 0], [-0.27, -0.68, 0], [0, 0, -1.24]]}, {"site": "Ni2", "mean": -0.25, "tensor": [[-0.62, 0.29, 0], [-0.08, -0.45, 0], [0, 0, 0.32]]}, {"site": "Ta", "mean": 3.19, "tensor": [[2.47, -1.52, 0], [-1.53, 2.63, 0], [0, 0, 4.45]]}, {"site": "Se1", "mean": -0.45, "tensor": [[-0.02, -0.06, 0], [-0.43, -0.36, 0], [0, 0, -0.97]]}, {"site": "Se2", "mean": -0.82, "tensor": [[-0.26, 0.13, 0], [0.5, -0.81, 0], [0, 0, -1.39]]}, {"site": "Se3", "mean": -0.73, "tensor": [[-0.86, -0.23, 0], [-0.31, -0.47, 0], [0, 0, -0.86]]}, {"site": "Se4", "mean": -0.3, "tensor": [[0.23, 0.25, 0], [0.34, -0.2, 0], [0, 0, -0.92]]}], "infrared_active_frequencies_cm-1": [56, 58, 63, 71, 82, 111, 115, 117, 129, 130, 147, 151, 159, 163, 175, 185, 198, 199, 213, 233, 237, 238, 241, 260, 261, 278, 286, 287, 298, 303, 305, 307], "permittivity_that_each_adds": [0.01, 0.0, 0.14, 0.03, 0.16, 0.48, 0.0, 0.13, 0.2, 0.0, 0.06, 0.0, 0.06, 0.0, 0.03, 0.01, 0.0, 0.0, 0.28, 0.03, 0.02, 0.0, 0.0, 0.04, 0.04, 0.01, 0.0, 0.01, 0.0, 0.0, 0.0, 0.02], "other_optical_frequencies_cm-1": [23, 29, 38, 44, 53, 62, 67, 70, 77, 78, 89, 90, 111, 147, 150, 150, 152, 161, 162, 164, 165, 165, 166, 187, 190, 197, 199, 200, 200, 202, 203, 213, 238, 243, 246, 252, 262, 267, 278, 278, 278, 302, 303], "highest_polar_longitudinal_frequency_cm-1": 308}, "structure": {"cell": {"a": 10.811, "b": 14.972, "c": 3.47}, "sites": [["Ni", "2a", 0, 0, 0], ["Ni", "4g", 0.1502, 0.2718, 0], ["Ta", "4h", 0.19, 0.8743, 0.5], ["Se", "4g", 0.0145, 0.8445, 0], ["Se", "4g", 0.2145, 0.0013, 0], ["Se", "4h", 0.075, 0.3638, 0.5], ["Se", "4h", 0.2308, 0.7081, 0.5]], "relaxed_in": "r²SCAN", "starting_structure": "a calculated one from the Materials Project"}, "ground_state": {"method": "r²SCAN", "program": "dft", "energy_above_hull_meV_per_atom": 0, "magnetic_order": "none"}, "notes_on_the_results": {"notes": ["The k-mesh may be coarse for the vibrations. It wasn't refined further, since a small error in their forces would change the static permittivity by under 4%.", "The least direct gap is only 0.58 eV in r²SCAN, whose gaps are usually too narrow, so the electronic permittivity and the figures that grow with it may be too large. In our tests r²SCAN's ε∞ was 7% above measurement in GaAs, but 29% in Cu₂O, whose band edge has d states.", "Of the 1.78 that the ions add to the mean permittivity, 0.48 comes from the vibration at 111 cm⁻¹ (kinetic energy 86% Ni and 14% Ta), 0.28 from that at 213 cm⁻¹ (54% Se and 41% Ta) and 0.20 from that at 129 cm⁻¹ (52% Se, 34% Ta and 14% Ni). The lowest vibration that adds 0.1 or more is at 63 cm⁻¹ (50% Se and 41% Ta), and adds 0.14. The polar vibrations' mean frequency, weighted by what each adds and taken over inverse squares, is 112 cm⁻¹.", "The lowest optical vibration's kinetic energy is 55% Se, 35% Ta and 10% Ni, and the highest one's 63% Ni and 33% Se.", "The structure's symmetry forbids piezoelectricity.", "The remaining notes are on the crystal's structure and ground state.", "At its size, the gap in r²SCAN is typically 20 to 40% too narrow, by our tests, and can be under half the real one."]}, "run_times": {"this_property": ["r²SCAN DFPT Γ-point phonons, permittivity and Born charges with their ground state (26 atoms, 72 k-points, further k-points of its own for the field's response): 7.3 min on 16 vCPUs (AMD EPYC)."]}}